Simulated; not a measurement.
{"formula": "Zn3Ta2O8", "space_group": "C2/c", "property": "a calculation that gave no result", "of": {"calculation": "a search for hops in a learned potential", "settings": {"ion": "O", "by": "vacancy"}}, "method": {"name": "a search for hops in a learned potential, for the crystal as relaxed in r²SCAN", "program": "UPET 0.3.1, and the DFT code"}, "notes": ["The remaining notes are on the crystal's structure and ground state.", "In a wide-gap oxide of Ti, V, Nb, Ta, Mo or W, the gap in r²SCAN is typically 0 to 15% below the measured edge of absorption, by our tests."], "structure": {"cell": {"a": 8.866, "b": 8.41, "c": 9.504, "beta": 116.1}, "sites": [["Zn", "4e", 0, 0.2378, 0.25], ["Zn", "8f", 0.1579, 0.4778, 0.9954], ["Ta", "8f", 0.0813, 0.1424, 0.6272], ["O", "8f", 0.04, 0.1014, 0.1045], ["O", "8f", 0.0548, 0.3639, 0.5905], ["O", "8f", 0.15, 0.1345, 0.8552], ["O", "8f", 0.1968, 0.3767, 0.3547]], "relaxed_in": "r²SCAN", "starting_structure": "a calculated one from the Materials Project"}, "ground_state": {"method": "r²SCAN", "program": "dft", "energy_above_hull_meV_per_atom": 0, "magnetic_order": "none"}, "notes_on_the_results": {"notes": ["No barrier is given for O by vacancies, since the search in the learned potential failed to reach the saddle of a hop that may decide the barrier, and a second search, in PET-OMat, gave no sound path either. So DFT had no sound path to calculate. The search ran in the learned potential PET-MAD, in a supercell of 78 atoms that repeats every 8.9 Å, with the crystal's lattice held. The vacancy and its saddles were then relaxed again in a cell of 312 atoms (17.1 Å), whose energies are given. The potential has no notion of charge. The vacancy is split, with one O between two empty sites, O1 and O2, that lie 2.77 Å apart (that O has 1 Ta at 1.87 Å and 2 Zn at 2.04 to 2.11 Å, and 1 atom of Zn has moved 1.1 Å). It is 0.06 eV higher at O1, 0.12 eV higher at O2, 1.06 eV higher at O4 and 1.29 eV higher at O3. Energies are counted from the vacancy's lowest form. The vacancy's lowest hops are one from O1 to O1, of 2.47 Å, with its saddle at 0.18 eV (0.68 in the smaller cell); one from the split form on O1/O2 to the split form on O1/O2, in which 3 atoms move together, by 2.47, 1.21 and 1.21 Å, at 0.18 eV (0.68 in the smaller cell); one from the split form on O1/O2 to O1, of 1.21 Å, at 0.51 eV; one from O2 to O2, of 2.77 Å, at 1.14 eV (2.50 in the smaller cell); one from the split form on O1/O2 to O3, in which 2 atoms move together, by 2.74 and 1.21 Å, at 1.21 eV in the smaller cell. A saddle that is given only for the smaller cell couldn't be followed into the larger. Of 58 candidate hops, 28 were followed to a saddle, and 1 of those proved to be several hops in a row. As the potential relaxes them, without DFT, the hops that it followed to a saddle cross the crystal along c at 1.53 eV, which fails a check and may be far off. That figure doesn't count as a value. Halfway along, and roughly relaxed by the potential in the smaller cell, one hop whose saddle wasn't reached lies at 2.69 eV. The search broke down there, so that is no result. Its band had its highest image at 17.27 eV when given up, which is no result either. The search was then repeated with PET-OMat as the potential. As the potential relaxes them, without DFT, the hops that it followed to a saddle cross the crystal along c at 1.08 eV, which fails a check and may be far off. That figure doesn't count as a value. Halfway along, and roughly relaxed by the potential in the smaller cell, one hop whose saddle wasn't reached lies at 1.18 eV. The search broke down there, so that is no result. Its band had its highest image at 3.93 eV when given up, which is no result either. Every barrier, place, length and energy here, but the perfect crystal's, comes from structures that the learned potential relaxed and DFT didn't. Fixed settings of the search for hops, unless a run says otherwise: BFGS relaxes the defect's forms to 0.015 eV/Å or for 150 steps, whichever comes first. Each hop is first relaxed halfway along, in up to 5 of the roomiest ways past the atoms in between. Only hops that may bear on a barrier, and a few more, get a band, by one of those ways. Another way gets one only if its middle lies below that band's top, so a lower way can be missed. A band starts with 5 to 9 images between its ends, and has springs of 1 eV/Å² and the improved tangent. FIRE moves it to 0.3 eV/Å or for 25 steps, and then, with its top image climbing and looser limits for the others, to 0.04 eV/Å or for 80 steps. A band that passes a resting place is split there. A top image that hasn't settled is then moved on its own, by BFGS. A hop is given up if its ends relax to other places, if over 0.12 eV/Å is left on its top image, or if an atom jumps over 2.2 Å between images. In a larger cell BFGS relaxes each form and saddle to 0.01 eV/Å or for 110 steps, with a saddle kept from moving along its band. Any band still running 120 minutes into the search is stopped, and so is any relaxation at 180 minutes. Within one search, any second potential only recalculates the energies, with no atom moved, and its figures aren't given here."]}, "run_times": {"this_calculation": ["The learned potential PET-MAD, relaxations and nudged elastic bands for a vacancy's hops, then single points of the smaller cell in PET-OMat (77 atoms, at least 28 paths, minima and saddles relaxed again with 311 atoms): 2.2 h on 16 vCPUs (AMD EPYC).", "The learned potential PET-OMat, relaxations and nudged elastic bands for a vacancy's hops, then single points of the smaller cell in PET-MAD (77 atoms, at least 43 paths, minima and saddles relaxed again with 311 atoms): 65 min on 16 vCPUs (Intel Xeon).", "Together these used 52 vCPU-hours."]}}